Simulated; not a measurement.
{"film": "amorphous In–Ta oxide (In:Ta = 5:1)", "defect": "an oxygen vacancy", "series": "Oxygen vacancies in amorphous In–Ta oxide (In:Ta = 5:1), from site to site", "method": "Plane-wave PAW DFT in our DFT code, at the one k-point (¼, ¼, ¼) and at the film's own fixed lattice. r²SCAN found the structures, with the middle of a smooth cutoff at 330 eV in the searches and then at 540 eV. HSE06, DD-PBE0 and HISS are single points at those structures, at 510 eV. DD-PBE0 has 1/ε∞ = 0.243 of exact exchange, by the film's calculated ε∞, and HISS is a double range-separated hybrid. An even number of electrons was relaxed without spin, and then tested for a lower magnetic state in r²SCAN, but in the hybrids' single points only at saddles with a narrow gap, and where Ta has about a fifth or more of r²SCAN's highest filled level. \"HSE06, relaxed\" is no single point, but has each structure converged again in HSE06. At each charge DFT relaxed starting structures about the site, and for a full shell that stayed there a learned potential proposed more. The lowest form at the site was taken, which needn't be the lowest in the cell. Where hops were searched, it then settled, step by step, into any lower minimum that it reaches with its electrons kept, either over less than 0.2 eV or, if that minimum is no hop away, by a way no higher than its lowest hop. Values are for the settled form unless they say otherwise. No search was made for single electrons on one or two Ta ions, which r²SCAN may not hold. A vacancy lies at that O site of the perfect film which is left over when all O are matched to those by the least movement, so it can move while trapped electrons stay on some of the same metals. An ionised one often settles at another site, and its main level then includes that move. Annealing, which wasn't done, would let an ionised one find lower sites and the glass close up further about it, and so raise its levels. Where no other start held two electrons, some moved metals or an O by 1 to 3 Å to make room for them, and how fast such a form arises is unknown. A hop moves an O or H by over 1.5 Å to another site, or changes what an H is bonded to. It keeps any trapped electrons at every minimum and saddle on its way, and in r²SCAN has a barrier back of at least 0.15 eV. Its barrier is r²SCAN's highest saddle over the start, with no zero-point energy or correction for images. Where it has several, those within 0.1 eV of that one were tested too, and some lower ones, as where its prefactor is large. Its rate adds the waiting time over any of them that lengthens the wait by a quarter or more in some method. An untested one may still be the slowest. A rate is along that one way, and counts no time in any minimum but the start. A hop's end may fall further. A single hop may be undone, so these aren't the activation energies of diffusion. Climbing-image nudged elastic bands (NEBs) ran towards the likeliest neighbouring minima. A saddle was sought at each hump, and any that converged was relaxed down both sides, until saddles, or NEBs with no hump, joined the two ends, or a few rounds had run. The lowest hops found are given, with each sort of end in turn. Rates are from harmonic transition-state theory with quantum modes and no thermal expansion, times Skodje and Truhlar's tunnelling factor for a parabolic barrier. A prefactor is one saddle's rate divided by exp(−barrier/kT), so it includes the zero-point energy, which the barrier leaves out. Every method's rate has r²SCAN's prefactor, in which any other mode within 15 cm⁻¹ of zero counts as 15. The modes are the whole cell's, at the lower cutoff. Structures and charges are r²SCAN's. A metal counts as bonded to O and to H within 2.65 and 2.45 Å for In and 2.6 and 2.3 Å for Ta. A bond to O is broken or made if it passes that by 0.15 Å on both sides. Coordinates are in Å from the O, the vacant site, the H or the middle of two H.", "film's_making": "The film is modelled by 6 cubic and periodic cells of 160 atoms, with no surface and no hydrogen of their own. They're fully oxidised (In at +3, Ta at +5), so no cation dopes them, and they have no carriers. A learned potential cooled each from a melt, at 30 K/ps from 1,900 to 700 K, at no pressure. Its cations began mixed at random, and cells so small can't show whether they would separate. r²SCAN relaxed the cells to zero pressure, though a cube keeps a shear stress, mostly of 1 to 2 GPa, and aged them: it put a vacancy (neutral, and +2) or a proton at each O, or a hydride beside each metal atom, relaxed, undid that and relaxed again, and kept forms that were over 0.04 eV lower with no O–O or metal–metal bond. A wider search can still find lower ones. A sputtered or ALD film isn't made so, and its structure may differ.", "known_errors": "A random sample of defects was repeated, across some tens of amorphous oxides of In or Sn with various other cations. At the same structures, 55 r²SCAN barriers differed in VASP by 0.04 eV (root mean square; 5% of their mean). Against the RPA at the same structures, 227 barriers differed by 14% of their mean in r²SCAN, 8% in HSE06, 7% in DD-PBE0 and 18% in HISS (root mean squares). On average r²SCAN's were 7% lower, and HISS's 7% higher. The following tests are of the same methods in amorphous In–Ga–Zn oxides, and not in this film. At 34 sites r²SCAN's search was repeated with twice the effort and another seed. Of their 50 lowest barriers, 37 stayed within 0.05 eV. The rest moved by a median of 24%, and three several-fold, mostly as the defect began in another form. At the full cutoff and with opposite finite differences, 12 hops' r²SCAN prefactors moved by 0.08 of a decade (root mean square; 20%), but the harmonic approximation itself wasn't tested. Converged again in cells eight times as large, in r²SCAN at the lower cutoff, 61 barriers moved by 0.10 eV (root mean square; 12% of their mean), and most where the defect rearranges the film widely. Nine more had saddles whose filled level lay over r²SCAN's conduction edge or within 0.3 eV of it, and at least four of those ionised. Even with their electrons kept at the defect, the nine fell by 25% on average (17% in HSE06 at those structures), and two by over 75%. ", "lab_check": "Nothing that this method gives for defects in this film has been checked against measurements. Against six measured amorphous oxides with Sn or Mg, HSE06's gaps were on average 31% too narrow, and HISS's and DD-PBE0's 12 and 15% off (root mean squares). What follows is of the same method in oxides of In, Ga and Zn alone. We found no measured barrier or rate that is known to be this defect's, so these values are unchecked. Models of films' anneals and transistors' drift that were built on like calculations have missed their tests against measurements.", "cell": {"atoms": "In50 Ta10 O100", "side_Å": 12.94, "film's_density_g/cm³": 7.25}, "site": "cell 5, site 101 (In2Ta), an O that was chosen at random, apart from its cell's others, but its defect then led to a lower form of the cell, in which it needn't be a typical one", "charges": [{"charge": "+2", "start": {"vacant_O_site_in_the_perfect_film,_which_isn't_the_chosen_one": {"its_metals_(and_how_many_O_each_has)": "Ta at 1.93 Å (6 O), In at 2.15 Å (5 O), In at 2.20 Å (6 O)", "Bader_charge_e": -1.26, "electron's_potential_energy_over_the_mean_at_O_eV": -0.07}}, "search": "19 relaxations at neighbouring places, 39 NEBs and 29 saddles", "hops": [{"hop": "the vacancy moves", "saddles_on_the_way": 1, "film's_change": {"furthest_move": "O by 1.95 Å", "move_over_0.5_Å": "3 O and 4 In", "bonds_broken": "3 In–O", "bonds_made": "3 In–O and 1 Ta–O"}, "saddle": {"its_unstable_mode_moves_most": "O", "moving_O's_metals": "In at 1.98 Å (4 O), In at 2.16 Å (5 O), In at 2.45 Å (6 O)", "atoms_within_3.5_Å_of_the_moving_O_xyz": "O 0.00 0.00 0.00; In 1.09 -1.35 -0.97; In -0.67 1.97 -0.58; In 0.56 0.37 2.36; O -0.91 1.68 1.60; In -2.38 0.14 1.33; O -0.94 -1.16 2.38; O 1.44 2.42 -0.27; O 1.91 0.12 -2.44; Ta 2.70 1.40 -1.19; O -3.27 1.04 -0.47", "imaginary_wavenumber_cm⁻¹": 88}, "end": {"metals_about_the_emptied_site": "In3"}, "end_over_the_start_eV": {"r²SCAN": -0.17, "HSE06": -0.15, "DD-PBE0": -0.16, "HISS": -0.19, "HSE06, relaxed": -0.16}, "barrier_eV": {"r²SCAN": 0.55, "HSE06": 0.57, "DD-PBE0": 0.57, "HISS": 0.63, "HSE06, relaxed": 0.57}, "barrier's_range_across_methods": {"eV": 0.08, "percent_of_their_mean": 14}, "zero-point_change_eV": -0.02, "rates": {"100 °C": {"prefactor_THz": 120.0, "log10_of_the_rate_per_second": {"r²SCAN": 6.7, "HSE06": 6.3, "DD-PBE0": 6.3, "HISS": 5.6, "HSE06, relaxed": 6.3}, "range_in_decades": 1.1}, "250 °C": {"prefactor_THz": 120.0, "log10_of_the_rate_per_second": {"r²SCAN": 8.8, "HSE06": 8.6, "DD-PBE0": 8.6, "HISS": 8.0, "HSE06, relaxed": 8.6}, "range_in_decades": 0.8}, "400 °C": {"prefactor_THz": 120.0, "log10_of_the_rate_per_second": {"r²SCAN": 10.0, "HSE06": 9.8, "DD-PBE0": 9.8, "HISS": 9.4, "HSE06, relaxed": 9.8}, "range_in_decades": 0.6}}}, {"hop": "the vacancy moves", "saddles_on_the_way": 2, "film's_change": {"furthest_move": "O by 1.74 Å", "move_over_0.5_Å": "5 O and 3 In", "bonds_broken": "5 In–O", "bonds_made": "4 In–O and 1 Ta–O"}, "saddle": {"its_unstable_mode_moves_most": "O", "moving_O's_metals": "In at 1.95 Å (4 O), In at 2.07 Å (5 O)", "atoms_within_3.5_Å_of_the_moving_O_xyz": "O 0.00 0.00 0.00; In -1.63 0.18 -1.06; In 1.96 -0.40 -0.53; O 1.81 1.60 -1.19; O 2.20 -1.01 1.47; O -1.00 -1.90 2.00; In 0.57 -0.94 2.97; Ta 0.39 2.75 -1.60; O -0.56 1.57 -2.74; O -0.04 1.10 3.07; O -1.92 -1.03 -2.68", "imaginary_wavenumber_cm⁻¹": 97}, "end": {"metals_about_the_emptied_site": "In3"}, "end_over_the_start_eV": {"r²SCAN": -0.19, "HSE06": -0.02, "DD-PBE0": -0.03, "HISS": 0.23, "HSE06, relaxed": -0.02}, "barrier_eV": {"r²SCAN": 0.64, "HSE06": 0.64, "DD-PBE0": 0.64, "HISS": 0.76, "HSE06, relaxed": 0.64}, "barrier's_range_across_methods": {"eV": 0.12, "percent_of_their_mean": 19}, "zero-point_change_eV": -0.03, "rates": {"100 °C": {"prefactor_THz": 120.0, "log10_of_the_rate_per_second": {"r²SCAN": 5.5, "HSE06": 5.4, "DD-PBE0": 5.4, "HISS": 3.8, "HSE06, relaxed": 5.5}, "range_in_decades": 1.7}, "250 °C": {"prefactor_THz": 110.0, "log10_of_the_rate_per_second": {"r²SCAN": 7.9, "HSE06": 7.9, "DD-PBE0": 7.9, "HISS": 6.7, "HSE06, relaxed": 7.9}, "range_in_decades": 1.2}, "400 °C": {"prefactor_THz": 110.0, "log10_of_the_rate_per_second": {"r²SCAN": 9.3, "HSE06": 9.3, "DD-PBE0": 9.3, "HISS": 8.4, "HSE06, relaxed": 9.3}, "range_in_decades": 0.9}}}, {"hop": "the vacancy moves", "saddles_on_the_way": 1, "film's_change": {"furthest_move": "O by 2.91 Å", "move_over_0.5_Å": "6 O and 1 In", "bonds_broken": "5 In–O and 1 Ta–O", "bonds_made": "5 In–O and 1 Ta–O"}, "saddle": {"its_unstable_mode_moves_most": "O", "moving_O's_metals": "In at 2.01 Å (4 O), In at 2.20 Å (6 O)", "atoms_within_3.5_Å_of_the_moving_O_xyz": "O 0.00 0.00 0.00; In -0.27 0.22 1.98; In 1.83 0.30 -1.19; O 2.16 -1.44 0.18; Ta 0.55 -2.49 -0.58; O 0.88 -1.40 -2.18; In -1.00 2.34 -1.09; O 0.48 1.43 -2.34; O -0.95 -2.72 0.46; O -2.25 0.90 -1.74; In -0.99 -0.31 -2.94; O 2.84 1.84 -0.26", "imaginary_wavenumber_cm⁻¹": 149}, "end": {"metals_about_the_emptied_site": "In2Ta"}, "end_over_the_start_eV": {"r²SCAN": -0.65, "HSE06": -0.62, "DD-PBE0": -0.62, "HISS": -0.61, "HSE06, relaxed": -0.62}, "barrier_eV": {"r²SCAN": 1.07, "HSE06": 1.03, "DD-PBE0": 1.04, "HISS": 1.1, "HSE06, relaxed": 1.05}, "barrier's_range_across_methods": {"eV": 0.07, "percent_of_their_mean": 7}, "zero-point_change_eV": -0.02, "rates": {"100 °C": {"prefactor_THz": 9.8, "log10_of_the_rate_per_second": {"r²SCAN": -1.5, "HSE06": -1.0, "DD-PBE0": -1.0, "HISS": -1.9, "HSE06, relaxed": -1.2}, "range_in_decades": 1.0}, "250 °C": {"prefactor_THz": 9.4, "log10_of_the_rate_per_second": {"r²SCAN": 2.7, "HSE06": 3.0, "DD-PBE0": 3.0, "HISS": 2.3, "HSE06, relaxed": 2.9}, "range_in_decades": 0.7}, "400 °C": {"prefactor_THz": 9.3, "log10_of_the_rate_per_second": {"r²SCAN": 4.9, "HSE06": 5.2, "DD-PBE0": 5.2, "HISS": 4.7, "HSE06, relaxed": 5.1}, "range_in_decades": 0.5}}}]}, {"charge": "0", "start": {"vacant_O_site_in_the_perfect_film": {"its_metals_(and_how_many_O_each_has)": "Ta at 1.98 Å (6 O), In at 2.16 Å (5 O), In at 2.17 Å (5 O)", "Bader_charge_e": -1.29, "electron's_potential_energy_over_the_mean_at_O_eV": -0.12}, "trapped_electrons": {"of_the_highest_filled_level": "In with 3 O has 22% (and gains 0.73 e), In with 4 O has 13% (and gains 0.38 e)", "closest_of_those_metals": "In–In at 2.86 Å, against 3.76 in the perfect film"}}, "search": "15 relaxations at neighbouring places, 18 NEBs and 21 saddles", "ionising": "It can give electrons to the conduction band. In r²SCAN the lowest such way found has its top 0.43 eV over the start. That is only an upper bound, and has no rate, since the band lies well over its true edge at this k-point.", "hops": "None with a converged saddle and its electrons trapped all the way was found within about 3.5 eV, which doesn't show that there is none.", "notes": ["The search went on past any minimum in which its electrons stayed on the same two metals, or in the same lone pair of a Sn, Sb or Ge, and counted that as its own site."]}], "note_on_the_runs": "A run of rough relaxations has up to four, with the time of all and the steps of the longest.", "run_times": ["rough r²SCAN relaxations of a search, in our DFT code, 47 runs (159 atoms): 125 to 2,432 s each on 4 vCPUs (AMD EPYC, Intel Xeon).", "rough r²SCAN bands, with their saddles and descents, in our DFT code, 239 runs (159 atoms): 160 to 12,966 s each on 4 vCPUs (AMD EPYC, Intel Xeon).", "r²SCAN saddle search and single point, in our DFT code, 4 runs (159 atoms): 447 to 693 s each on 8 vCPUs (Intel Xeon).", "single points in HSE06, DD-PBE0, HISS, with the search for lower states, in our DFT code, 6 runs (159 atoms): 45 to 54 s each on one H100.", "HSE06 saddle search and single point, in our DFT code, 3 runs (159 atoms): 34 to 49 s each on one H100.", "r²SCAN relaxation and single point, in our DFT code, 3 runs (159 atoms): 419 to 472 s each on 8 vCPUs (Intel Xeon).", "HSE06 relaxation and single point, in our DFT code, 3 runs (159 atoms): 25 to 29 s each on one H100.", "the whole cell's rough r²SCAN force constants, by finite differences, in our DFT code, 4 runs (159 atoms): 163 to 341 s each on one H100."]}